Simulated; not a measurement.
{"material": "amorphous Sc₀.₆Nb₀.₄O₁.₉ on GaN", "family": "amorphous insulators on GaN and silicon carbide", "design": {"channel": "GaN", "host": "Sc", "guest": "Nb", "share": 0.4, "nitrogen": 0}, "what": "one periodic stack of amorphous Sc₀.₆Nb₀.₄O₁.₉ and GaN(0001), with two interfaces", "formula": "Ga120Nb15Sc23H18N120O81", "method": "Quenched from the melt with the learned potential PET-MAD, and partly relaxed in r²SCAN with the channel's inner planes held. The barriers use this stack's line-up, HSE06 edges for the channel, and dielectric-dependent PBE0 edges for the vibrating glass. The channel is two mirrored halves, whose backs are capped with hydrogen and face each other across a gap.", "check_against_measurements": {"summary": "Barriers for holes were compared with 18 photoemission values from three groups, mostly of simple oxides on GaN. A change of insulator within one group's values was 0.63 eV off, against 1.03 eV for predicting no change, but among the metal oxides alone it was hardly better than predicting no change. Barriers for electrons failed the same check (1.6 eV off, no better than no change), and oxynitrides, the interface's own dipole and the other properties are unchecked.", "properties": {"barrier for holes": {"bar": "missed, with an error in a change of 0.63 eV, where 0.5 was allowed and predicting no change gives 1.03", "least_change_taken_as_resolved": "0.65 eV"}}, "failed": {"barrier for electrons": "an error in a change of 1.63 eV, against a bar of 0.50 and 1.60 for predicting no change"}}, "caveats": ["The hybrid's gaps of these glasses can miss those of real films by about 2 eV either way. Silica's is 9.9 eV against a measured 8.9 (Afanas'ev and Stesmans, 2000), and MgO's barriers on GaN are 2.3 eV for holes and 0.1 for electrons, against a measured 1.2 and 2.8 (Supardan and colleagues, 2019)."], "caution": "Some of these results are doubtful; see the notes after them.", "quench_ps": 13.8, "barriers_ev": {"electrons": 1.069, "holes": 1.464}, "r2scan_gap_at_one_k_point_ev": 2.297, "largest_force_left_ev_angstrom": 0.113, "structure_from_learned_potential": {"lattice_angstrom": [[9.567, 5.524, 0.0], [-9.567, 5.524, 0.0], [0.0, 0.0, 46.567]], "sites_fractional": [["Ga", 0.0055, 0.4979, 0.6053], ["Ga", 0.1686, 0.8333, 0.6041], ["Ga", 0.0123, 0.0085, 0.6032], ["Ga", 0.173, 0.3377, 0.6008], ["Ga", 0.3348, 0.6665, 0.6048], ["Ga", 0.3391, 0.1658, 0.6005], ["Ga", 0.5079, 0.5059, 0.602], ["Ga", 0.6729, 0.8363, 0.5983], ["Ga", 0.5013, 0.9991, 0.6013], ["Ga", 0.6696, 0.331, 0.6019], ["Ga", 0.8416, 0.6744, 0.6031], ["Ga", 0.8338, 0.1632, 0.6021], ["N", 0.1672, 0.6656, 0.5899], ["N", 0.3338, 0.9971, 0.5882], ["N", 0.1761, 0.1727, 0.5877], ["N", 0.3417, 0.5062, 0.5887], ["N", 0.5004, 0.8315, 0.5886], ["N", 0.5056, 0.3372, 0.589], ["N", 0.6743, 0.6685, 0.5876], ["N", 0.8435, 0.0034, 0.5881], ["N", 0.6683, 0.1651, 0.5876], ["N", 0.8385, 0.5027, 0.5913], ["N", 0.0063, 0.8381, 0.589], ["N", 0.0014, 0.3318, 0.5889], ["Ga", 0.1666, 0.6664, 0.5478], ["Ga", 0.3327, 0.9988, 0.5465], ["Ga", 0.1674, 0.1672, 0.5463], ["Ga", 0.3348, 0.5017, 0.5468], ["Ga", 0.4987, 0.8324, 0.5466], ["Ga", 0.5008, 0.3341, 0.5467], ["Ga", 0.6679, 0.6663, 0.5461], ["Ga", 0.8358, 0.0014, 0.5464], ["Ga", 0.6668, 0.1662, 0.5463], ["Ga", 0.8349, 0.5009, 0.5478], ["Ga", 0.0011, 0.8342, 0.5472], ["Ga", 0.9999, 0.3335, 0.547], ["N", 0.0, 0.5, 0.533], ["N", 0.1667, 0.8333, 0.533], ["N", 0.0, 0.0, 0.533], ["N", 0.1667, 0.3333, 0.533], ["N", 0.3333, 0.6667, 0.533], ["N", 0.3333, 0.1667, 0.533], ["N", 0.5, 0.5, 0.533], ["N", 0.6667, 0.8333, 0.533], ["N", 0.5, 0.0, 0.533], ["N", 0.6667, 0.3333, 0.533], ["N", 0.8333, 0.6667, 0.533], ["N", 0.8333, 0.1667, 0.533], ["Ga", 0.0, 0.5, 0.491], ["Ga", 0.1667, 0.8333, 0.491], ["Ga", 0.0, 0.0, 0.491], ["Ga", 0.1667, 0.3333, 0.491], ["Ga", 0.3333, 0.6667, 0.491], ["Ga", 0.3333, 0.1667, 0.491], ["Ga", 0.5, 0.5, 0.491], ["Ga", 0.6667, 0.8333, 0.491], ["Ga", 0.5, 0.0, 0.491], ["Ga", 0.6667, 0.3333, 0.491], ["Ga", 0.8333, 0.6667, 0.491], ["Ga", 0.8333, 0.1667, 0.491], ["N", 0.1667, 0.6667, 0.4772], ["N", 0.3333, 1.0, 0.4772], ["N", 0.1667, 0.1667, 0.4772], ["N", 0.3333, 0.5, 0.4772], ["N", 0.5, 0.8333, 0.4772], ["N", 0.5, 0.3333, 0.4772], ["N", 0.6667, 0.6667, 0.4772], ["N", 0.8333, 1.0, 0.4772], ["N", 0.6667, 0.1667, 0.4772], ["N", 0.8333, 0.5, 0.4772], ["N", 0.0, 0.8333, 0.4772], ["N", 1.0, 0.3333, 0.4772], ["Ga", 0.1667, 0.6667, 0.4352], ["Ga", 0.3333, 1.0, 0.4352], ["Ga", 0.1667, 0.1667, 0.4352], ["Ga", 0.3333, 0.5, 0.4352], ["Ga", 0.5, 0.8333, 0.4352], ["Ga", 0.5, 0.3333, 0.4352], ["Ga", 0.6667, 0.6667, 0.4352], ["Ga", 0.8333, 1.0, 0.4352], ["Ga", 0.6667, 0.1667, 0.4352], ["Ga", 0.8333, 0.5, 0.4352], ["Ga", 0.0, 0.8333, 0.4352], ["Ga", 1.0, 0.3333, 0.4352], ["N", 0.0, 0.5, 0.4215], ["N", 0.1667, 0.8333, 0.4215], ["N", 0.0, 0.0, 0.4215], ["N", 0.1667, 0.3333, 0.4215], ["N", 0.3333, 0.6667, 0.4215], ["N", 0.3333, 0.1667, 0.4215], ["N", 0.5, 0.5, 0.4215], ["N", 0.6667, 0.8333, 0.4215], ["N", 0.5, 0.0, 0.4215], ["N", 0.6667, 0.3333, 0.4215], ["N", 0.8333, 0.6667, 0.4215], ["N", 0.8333, 0.1667, 0.4215], ["Ga", 0.0, 0.5, 0.3794], ["Ga", 0.1667, 0.8333, 0.3794], ["Ga", 0.0, 0.0, 0.3794], ["Ga", 0.1667, 0.3333, 0.3794], ["Ga", 0.3333, 0.6667, 0.3794], ["Ga", 0.3333, 0.1667, 0.3794], ["Ga", 0.5, 0.5, 0.3794], ["Ga", 0.6667, 0.8333, 0.3794], ["Ga", 0.5, 0.0, 0.3794], ["Ga", 0.6667, 0.3333, 0.3794], ["Ga", 0.8333, 0.6667, 0.3794], ["Ga", 0.8333, 0.1667, 0.3794], ["N", 0.1667, 0.6667, 0.3657], ["N", 0.3333, 1.0, 0.3657], ["N", 0.1667, 0.1667, 0.3657], ["N", 0.3333, 0.5, 0.3657], ["N", 0.5, 0.8333, 0.3657], ["N", 0.5, 0.3333, 0.3657], ["N", 0.6667, 0.6667, 0.3657], ["N", 0.8333, 1.0, 0.3657], ["N", 0.6667, 0.1667, 0.3657], ["N", 0.8333, 0.5, 0.3657], ["N", 0.0, 0.8333, 0.3657], ["N", 1.0, 0.3333, 0.3657], ["H", 0.3333, 1.0, 0.3438], ["H", 0.1667, 0.1667, 0.3438], ["H", 0.3333, 0.5, 0.3438], ["H", 0.5, 0.8333, 0.3438], ["H", 0.6667, 0.6667, 0.3438], ["H", 0.6667, 0.1667, 0.3438], ["H", 0.8333, 0.5, 0.3438], ["H", 0.0, 0.8333, 0.3438], ["H", 1.0, 0.3333, 0.3438], ["Ga", 0.9975, 0.4937, 0.9985], ["Ga", 0.162, 0.8273, 0.0009], ["Ga", 0.9956, 0.9933, 1.0], ["Ga", 0.1606, 0.3242, 0.0007], ["Ga", 0.3285, 0.6619, 0.9991], ["Ga", 0.3301, 0.1615, 0.0004], ["Ga", 0.4987, 0.4936, 0.0013], ["Ga", 0.6633, 0.8265, 0.9995], ["Ga", 0.4965, 0.9923, 0.9987], ["Ga", 0.6614, 0.3267, 0.0006], ["Ga", 0.8315, 0.6619, 0.0006], ["Ga", 0.8294, 0.1584, 0.9997], ["N", 0.1635, 0.6615, 0.0135], ["N", 0.3313, 0.9949, 0.0135], ["N", 0.1625, 0.1587, 0.0142], ["N", 0.3298, 0.495, 0.0132], ["N", 0.4972, 0.8268, 0.0133], ["N", 0.4949, 0.3271, 0.0148], ["N", 0.6642, 0.6616, 0.014], ["N", 0.8292, 0.9921, 0.0139], ["N", 0.6628, 0.1593, 0.013], ["N", 0.8306, 0.494, 0.0131], ["N", 0.9969, 0.8288, 0.0144], ["N", 0.9947, 0.3262, 0.0134], ["Ga", 0.1664, 0.6659, 0.0554], ["Ga", 0.3335, 0.9995, 0.0555], ["Ga", 0.1662, 0.1655, 0.0558], ["Ga", 0.333, 0.4998, 0.0554], ["Ga", 0.4997, 0.8326, 0.0553], ["Ga", 0.4993, 0.3325, 0.0562], ["Ga", 0.6667, 0.6666, 0.0558], ["Ga", 0.833, 0.9989, 0.0556], ["Ga", 0.6661, 0.1653, 0.0552], ["Ga", 0.8334, 0.4993, 0.0553], ["Ga", 0.9998, 0.8332, 0.0559], ["Ga", 0.9992, 0.3325, 0.0554], ["N", 0.0, 0.5, 0.0695], ["N", 0.1667, 0.8333, 0.0695], ["N", 0.0, 0.0, 0.0695], ["N", 0.1667, 0.3333, 0.0695], ["N", 0.3333, 0.6667, 0.0695], ["N", 0.3333, 0.1667, 0.0695], ["N", 0.5, 0.5, 0.0695], ["N", 0.6667, 0.8333, 0.0695], ["N", 0.5, 0.0, 0.0695], ["N", 0.6667, 0.3333, 0.0695], ["N", 0.8333, 0.6667, 0.0695], ["N", 0.8333, 0.1667, 0.0695], ["Ga", 0.0, 0.5, 0.1115], ["Ga", 0.1667, 0.8333, 0.1115], ["Ga", 0.0, 0.0, 0.1115], ["Ga", 0.1667, 0.3333, 0.1115], ["Ga", 0.3333, 0.6667, 0.1115], ["Ga", 0.3333, 0.1667, 0.1115], ["Ga", 0.5, 0.5, 0.1115], ["Ga", 0.6667, 0.8333, 0.1115], ["Ga", 0.5, 0.0, 0.1115], ["Ga", 0.6667, 0.3333, 0.1115], ["Ga", 0.8333, 0.6667, 0.1115], ["Ga", 0.8333, 0.1667, 0.1115], ["N", 0.1667, 0.6667, 0.1253], ["N", 0.3333, 1.0, 0.1253], ["N", 0.1667, 0.1667, 0.1253], ["N", 0.3333, 0.5, 0.1253], ["N", 0.5, 0.8333, 0.1253], ["N", 0.5, 0.3333, 0.1253], ["N", 0.6667, 0.6667, 0.1253], ["N", 0.8333, 1.0, 0.1253], ["N", 0.6667, 0.1667, 0.1253], ["N", 0.8333, 0.5, 0.1253], ["N", 0.0, 0.8333, 0.1253], ["N", 1.0, 0.3333, 0.1253], ["Ga", 0.1667, 0.6667, 0.1673], ["Ga", 0.3333, 1.0, 0.1673], ["Ga", 0.1667, 0.1667, 0.1673], ["Ga", 0.3333, 0.5, 0.1673], ["Ga", 0.5, 0.8333, 0.1673], ["Ga", 0.5, 0.3333, 0.1673], ["Ga", 0.6667, 0.6667, 0.1673], ["Ga", 0.8333, 1.0, 0.1673], ["Ga", 0.6667, 0.1667, 0.1673], ["Ga", 0.8333, 0.5, 0.1673], ["Ga", 0.0, 0.8333, 0.1673], ["Ga", 1.0, 0.3333, 0.1673], ["N", 0.0, 0.5, 0.1811], ["N", 0.1667, 0.8333, 0.1811], ["N", 0.0, 0.0, 0.1811], ["N", 0.1667, 0.3333, 0.1811], ["N", 0.3333, 0.6667, 0.1811], ["N", 0.3333, 0.1667, 0.1811], ["N", 0.5, 0.5, 0.1811], ["N", 0.6667, 0.8333, 0.1811], ["N", 0.5, 0.0, 0.1811], ["N", 0.6667, 0.3333, 0.1811], ["N", 0.8333, 0.6667, 0.1811], ["N", 0.8333, 0.1667, 0.1811], ["Ga", 0.0, 0.5, 0.2231], ["Ga", 0.1667, 0.8333, 0.2231], ["Ga", 0.0, 0.0, 0.2231], ["Ga", 0.1667, 0.3333, 0.2231], ["Ga", 0.3333, 0.6667, 0.2231], ["Ga", 0.3333, 0.1667, 0.2231], ["Ga", 0.5, 0.5, 0.2231], ["Ga", 0.6667, 0.8333, 0.2231], ["Ga", 0.5, 0.0, 0.2231], ["Ga", 0.6667, 0.3333, 0.2231], ["Ga", 0.8333, 0.6667, 0.2231], ["Ga", 0.8333, 0.1667, 0.2231], ["N", 0.1667, 0.6667, 0.2368], ["N", 0.3333, 1.0, 0.2368], ["N", 0.1667, 0.1667, 0.2368], ["N", 0.3333, 0.5, 0.2368], ["N", 0.5, 0.8333, 0.2368], ["N", 0.5, 0.3333, 0.2368], ["N", 0.6667, 0.6667, 0.2368], ["N", 0.8333, 1.0, 0.2368], ["N", 0.6667, 0.1667, 0.2368], ["N", 0.8333, 0.5, 0.2368], ["N", 0.0, 0.8333, 0.2368], ["N", 1.0, 0.3333, 0.2368], ["H", 0.3333, 1.0, 0.2587], ["H", 0.1667, 0.1667, 0.2587], ["H", 0.3333, 0.5, 0.2587], ["H", 0.5, 0.8333, 0.2587], ["H", 0.6667, 0.6667, 0.2587], ["H", 0.6667, 0.1667, 0.2587], ["H", 0.8333, 0.5, 0.2587], ["H", 0.0, 0.8333, 0.2587], ["H", 1.0, 0.3333, 0.2587], ["O", 0.8376, 0.8264, 0.9172], ["O", 0.9813, 0.1364, 0.9113], ["O", 0.3074, 0.6585, 0.6442], ["Sc", 0.2571, 0.2903, 0.7298], ["Nb", 0.3287, 0.8507, 0.8677], ["Sc", 0.6623, 0.6488, 0.9348], ["O", 0.8247, 0.2326, 0.7525], ["O", 0.2799, 0.4077, 0.6924], ["Sc", 0.4977, 0.564, 0.7717], ["O", 0.1886, 0.8892, 0.6997], ["O", 0.1451, 0.974, 0.9168], ["O", 0.0577, 0.1984, 0.7414], ["Nb", 0.488, 0.7465, 0.8286], ["Nb", 0.6924, 0.7784, 0.7238], ["O", 0.0487, 0.8416, 0.8057], ["O", 0.6817, 0.6094, 0.6993], ["O", 0.436, 0.2717, 0.6891], ["Sc", 0.5937, 0.4042, 0.7154], ["O", 0.3744, 0.695, 0.8684], ["O", 0.5006, 0.4764, 0.867], ["O", 0.1509, 0.8286, 0.8607], ["O", 0.7992, 0.6862, 0.814], ["O", 0.4612, 0.4081, 0.7432], ["O", 0.5939, 0.2676, 0.7456], ["Sc", 0.3271, 0.4774, 0.942], ["O", 0.6927, 0.3574, 0.853], ["O", 0.2057, 0.47, 0.9067], ["Nb", 0.8193, 0.9981, 0.9331], ["Nb", 0.6686, 0.1563, 0.7301], ["Nb", 0.8847, 0.8103, 0.7829], ["O", 0.5543, 0.5452, 0.6415], ["O", 0.2845, 0.4258, 0.7767], ["O", 0.8083, 0.96, 0.7393], ["Sc", 0.8087, 0.4758, 0.8888], ["O", 0.3253, 0.1528, 0.9599], ["O", 0.815, 0.1148, 0.9609], ["Sc", 0.0029, 0.283, 0.8818], ["Sc", 0.8459, 0.2976, 0.6668], ["Nb", 0.177, 0.4795, 0.6717], ["O", 0.5201, 0.1393, 0.8026], ["O", 0.3197, 0.8228, 0.9095], ["O", 0.4688, 0.1541, 0.914], ["Sc", 0.4838, 0.8117, 0.9339], ["O", 0.4839, 0.0257, 0.6911], ["Nb", 0.5052, 0.31, 0.9333], ["O", 0.7589, 0.1058, 0.6965], ["O", 0.8311, 0.1658, 0.8565], ["O", 0.3403, 0.3245, 0.9169], ["O", 0.652, 0.7888, 0.8469], ["O", 0.0051, 0.4606, 0.6446], ["O", 0.3655, 0.1659, 0.6405], ["O", 0.8364, 0.6833, 0.9612], ["O", 0.6625, 0.2936, 0.6413], ["Sc", 0.2901, 0.8128, 0.6705], ["O", 0.6579, 0.4722, 0.9148], ["O", 0.9512, 0.9399, 0.8534], ["O", 0.6646, 0.9523, 0.9118], ["Sc", 0.041, 0.9027, 0.6696], ["O", 0.0101, 0.4903, 0.96], ["O", 0.9902, 0.99, 0.9595], ["O", 0.4882, 0.9898, 0.6413], ["O", 0.0133, 0.3154, 0.6874], ["Sc", 0.4586, 0.2571, 0.7805], ["Sc", 0.4717, 0.9479, 0.7879], ["O", 0.7321, 0.6844, 0.7578], ["Nb", 0.9775, 0.7983, 0.8437], ["Sc", 0.945, 0.0956, 0.7057], ["Sc", 0.0946, 0.563, 0.925], ["Nb", 0.6865, 0.6992, 0.662], ["O", 0.1887, 0.3503, 0.858], ["O", 0.5637, 0.9938, 0.749], ["O", 0.518, 0.6902, 0.737], ["O", 0.5066, 0.49, 0.9609], ["O", 0.6852, 0.2958, 0.6939], ["Sc", 0.6496, 0.5042, 0.8374], ["Sc", 0.917, 0.1367, 0.7708], ["O", 0.6318, 0.9849, 0.8188], ["O", 0.2023, 0.3587, 0.6397], ["O", 0.29, 0.8842, 0.7624], ["O", 0.619, 0.3061, 0.9624], ["Nb", 0.5105, 0.1756, 0.6668], ["O", 0.8653, 0.8806, 0.6891], ["O", 0.8424, 0.6308, 0.8624], ["O", 0.5054, 0.7429, 0.7895], ["O", 0.0702, 0.0461, 0.6411], ["O", 0.9829, 0.6639, 0.9128], ["O", 0.3766, 0.5414, 0.8295], ["O", 0.6776, 0.8409, 0.6377], ["O", 0.0334, 0.2403, 0.8056], ["Sc", 0.3243, 0.9826, 0.9369], ["O", 0.4824, 0.6266, 0.9132], ["O", 0.3281, 0.6498, 0.9589], ["O", 0.0141, 0.8609, 0.7502], ["O", 0.1436, 0.8288, 0.9609], ["O", 0.7994, 0.1356, 0.6411], ["Nb", 0.9923, 0.811, 0.9342], ["O", 0.2904, 0.1342, 0.7483], ["Sc", 0.2483, 0.2353, 0.6638], ["Sc", 0.8023, 0.9893, 0.8379], ["Nb", 0.2018, 0.9439, 0.739], ["O", 0.9473, 0.4165, 0.8961], ["O", 0.1991, 0.6298, 0.6928], ["Nb", 0.3591, 0.509, 0.8764], ["O", 0.2874, 0.2173, 0.809], ["O", 0.3602, 0.8234, 0.8257], ["O", 0.853, 0.7227, 0.6432], ["O", 0.6559, 0.8155, 0.9587], ["O", 0.1716, 0.3087, 0.9617], ["O", 0.5545, 0.4468, 0.7993], ["O", 0.1343, 0.1128, 0.6957], ["Nb", 0.2248, 0.3384, 0.8127], ["Sc", 0.6418, 0.9693, 0.6644], ["O", 0.4734, 0.0258, 0.8651], ["Sc", 0.1593, 0.157, 0.935], ["Sc", 0.6378, 0.1581, 0.8403], ["O", 0.1609, 0.8327, 0.644], ["O", 0.4631, 0.9518, 0.9598], ["O", 0.8646, 0.9578, 0.7958], ["O", 0.6024, 0.7919, 0.6871]]}, "structure_after_r2scan": {"lattice_angstrom": [[9.567, 5.524, 0.0], [-9.567, 5.524, 0.0], [0.0, 0.0, 46.567]], "sites_fractional": [["Ga", 0.004, 0.5, 0.6052], ["Ga", 0.1669, 0.8345, 0.6039], ["Ga", 0.0112, 0.0104, 0.6032], ["Ga", 0.1714, 0.3397, 0.6004], ["Ga", 0.3337, 0.6686, 0.6045], ["Ga", 0.3382, 0.1677, 0.6008], ["Ga", 0.5067, 0.5081, 0.6022], ["Ga", 0.672, 0.8388, 0.5985], ["Ga", 0.4997, 0.0004, 0.6022], ["Ga", 0.6684, 0.3325, 0.6021], ["Ga", 0.8401, 0.6769, 0.6036], ["Ga", 0.833, 0.1656, 0.6023], ["N", 0.1663, 0.6673, 0.5898], ["N", 0.3332, 0.9991, 0.5885], ["N", 0.1755, 0.1745, 0.5878], ["N", 0.3409, 0.5082, 0.5886], ["N", 0.4997, 0.834, 0.5887], ["N", 0.5048, 0.3391, 0.5892], ["N", 0.6734, 0.6708, 0.5878], ["N", 0.8428, 0.0056, 0.5882], ["N", 0.6666, 0.1662, 0.588], ["N", 0.8371, 0.5048, 0.5914], ["N", 0.0048, 0.8398, 0.5891], ["N", 0.9999, 0.3339, 0.5888], ["Ga", 0.1664, 0.6666, 0.5477], ["Ga", 0.3328, 0.999, 0.5467], ["Ga", 0.1675, 0.1674, 0.5464], ["Ga", 0.3349, 0.5021, 0.5468], ["Ga", 0.4985, 0.8329, 0.5468], ["Ga", 0.5008, 0.3344, 0.5468], ["Ga", 0.6679, 0.6666, 0.5463], ["Ga", 0.8359, 0.0018, 0.5465], ["Ga", 0.6664, 0.1661, 0.5465], ["Ga", 0.8347, 0.5013, 0.5479], ["Ga", 0.0009, 0.8344, 0.5472], ["Ga", 0.9995, 0.3336, 0.547], ["N", 0.0, 0.5, 0.533], ["N", 0.1667, 0.8333, 0.533], ["N", 0.0, 0.0, 0.533], ["N", 0.1667, 0.3333, 0.533], ["N", 0.3333, 0.6667, 0.533], ["N", 0.3333, 0.1667, 0.533], ["N", 0.5, 0.5, 0.533], ["N", 0.6667, 0.8333, 0.533], ["N", 0.5, 0.0, 0.533], ["N", 0.6667, 0.3333, 0.533], ["N", 0.8333, 0.6667, 0.533], ["N", 0.8333, 0.1667, 0.533], ["Ga", 0.0, 0.5, 0.491], ["Ga", 0.1667, 0.8333, 0.491], ["Ga", 0.0, 0.0, 0.491], ["Ga", 0.1667, 0.3333, 0.491], ["Ga", 0.3333, 0.6667, 0.491], ["Ga", 0.3333, 0.1667, 0.491], ["Ga", 0.5, 0.5, 0.491], ["Ga", 0.6667, 0.8333, 0.491], ["Ga", 0.5, 0.0, 0.491], ["Ga", 0.6667, 0.3333, 0.491], ["Ga", 0.8333, 0.6667, 0.491], ["Ga", 0.8333, 0.1667, 0.491], ["N", 0.1667, 0.6667, 0.4772], ["N", 0.3333, 1.0, 0.4772], ["N", 0.1667, 0.1667, 0.4772], ["N", 0.3333, 0.5, 0.4772], ["N", 0.5, 0.8333, 0.4772], ["N", 0.5, 0.3333, 0.4772], ["N", 0.6667, 0.6667, 0.4772], ["N", 0.8333, 1.0, 0.4772], ["N", 0.6667, 0.1667, 0.4772], ["N", 0.8333, 0.5, 0.4772], ["N", 0.0, 0.8333, 0.4772], ["N", 1.0, 0.3333, 0.4772], ["Ga", 0.1667, 0.6667, 0.4352], ["Ga", 0.3333, 1.0, 0.4352], ["Ga", 0.1667, 0.1667, 0.4352], ["Ga", 0.3333, 0.5, 0.4352], ["Ga", 0.5, 0.8333, 0.4352], ["Ga", 0.5, 0.3333, 0.4352], ["Ga", 0.6667, 0.6667, 0.4352], ["Ga", 0.8333, 1.0, 0.4352], ["Ga", 0.6667, 0.1667, 0.4352], ["Ga", 0.8333, 0.5, 0.4352], ["Ga", 0.0, 0.8333, 0.4352], ["Ga", 1.0, 0.3333, 0.4352], ["N", 0.0, 0.5, 0.4215], ["N", 0.1667, 0.8333, 0.4215], ["N", 0.0, 0.0, 0.4215], ["N", 0.1667, 0.3333, 0.4215], ["N", 0.3333, 0.6667, 0.4215], ["N", 0.3333, 0.1667, 0.4215], ["N", 0.5, 0.5, 0.4215], ["N", 0.6667, 0.8333, 0.4215], ["N", 0.5, 0.0, 0.4215], ["N", 0.6667, 0.3333, 0.4215], ["N", 0.8333, 0.6667, 0.4215], ["N", 0.8333, 0.1667, 0.4215], ["Ga", 0.0, 0.5, 0.3794], ["Ga", 0.1667, 0.8333, 0.3794], ["Ga", 0.0, 0.0, 0.3794], ["Ga", 0.1667, 0.3333, 0.3794], ["Ga", 0.3333, 0.6667, 0.3794], ["Ga", 0.3333, 0.1667, 0.3794], ["Ga", 0.5, 0.5, 0.3794], ["Ga", 0.6667, 0.8333, 0.3794], ["Ga", 0.5, 0.0, 0.3794], ["Ga", 0.6667, 0.3333, 0.3794], ["Ga", 0.8333, 0.6667, 0.3794], ["Ga", 0.8333, 0.1667, 0.3794], ["N", 0.1667, 0.6667, 0.3657], ["N", 0.3333, 1.0, 0.3657], ["N", 0.1667, 0.1667, 0.3657], ["N", 0.3333, 0.5, 0.3657], ["N", 0.5, 0.8333, 0.3657], ["N", 0.5, 0.3333, 0.3657], ["N", 0.6667, 0.6667, 0.3657], ["N", 0.8333, 1.0, 0.3657], ["N", 0.6667, 0.1667, 0.3657], ["N", 0.8333, 0.5, 0.3657], ["N", 0.0, 0.8333, 0.3657], ["N", 1.0, 0.3333, 0.3657], ["H", 0.3333, 1.0, 0.3438], ["H", 0.1667, 0.1667, 0.3438], ["H", 0.3333, 0.5, 0.3438], ["H", 0.5, 0.8333, 0.3438], ["H", 0.6667, 0.6667, 0.3438], ["H", 0.6667, 0.1667, 0.3438], ["H", 0.8333, 0.5, 0.3438], ["H", 0.0, 0.8333, 0.3438], ["H", 1.0, 0.3333, 0.3438], ["Ga", 0.9979, 0.4971, 0.9983], ["Ga", 0.1616, 0.8304, 0.0009], ["Ga", 0.9955, 0.9971, 0.0001], ["Ga", 0.1612, 0.3279, 0.001], ["Ga", 0.3288, 0.6655, 0.9993], ["Ga", 0.3302, 0.165, 0.0007], ["Ga", 0.4989, 0.4971, 0.0013], ["Ga", 0.6633, 0.8302, 0.9995], ["Ga", 0.4958, 0.9952, 0.9989], ["Ga", 0.6614, 0.3299, 0.0006], ["Ga", 0.8314, 0.6654, 0.0006], ["Ga", 0.8294, 0.1618, 0.0001], ["N", 0.1636, 0.6648, 0.0135], ["N", 0.3308, 0.9978, 0.0135], ["N", 0.1626, 0.1619, 0.0142], ["N", 0.3303, 0.4985, 0.0134], ["N", 0.4974, 0.8301, 0.0134], ["N", 0.4952, 0.3304, 0.0148], ["N", 0.6644, 0.6652, 0.0139], ["N", 0.8291, 0.9952, 0.014], ["N", 0.6625, 0.1624, 0.0131], ["N", 0.8309, 0.4973, 0.013], ["N", 0.9968, 0.8321, 0.0144], ["N", 0.995, 0.3296, 0.0134], ["Ga", 0.1664, 0.6663, 0.0554], ["Ga", 0.3334, 0.9998, 0.0555], ["Ga", 0.1662, 0.1658, 0.0559], ["Ga", 0.333, 0.5002, 0.0554], ["Ga", 0.4998, 0.833, 0.0553], ["Ga", 0.4992, 0.3329, 0.0562], ["Ga", 0.6666, 0.667, 0.0557], ["Ga", 0.8328, 0.9992, 0.0557], ["Ga", 0.6659, 0.1657, 0.0553], ["Ga", 0.8335, 0.4998, 0.0552], ["Ga", 0.9997, 0.8336, 0.0559], ["Ga", 0.9991, 0.3331, 0.0554], ["N", 0.0, 0.5, 0.0695], ["N", 0.1667, 0.8333, 0.0695], ["N", 0.0, 0.0, 0.0695], ["N", 0.1667, 0.3333, 0.0695], ["N", 0.3333, 0.6667, 0.0695], ["N", 0.3333, 0.1667, 0.0695], ["N", 0.5, 0.5, 0.0695], ["N", 0.6667, 0.8333, 0.0695], ["N", 0.5, 0.0, 0.0695], ["N", 0.6667, 0.3333, 0.0695], ["N", 0.8333, 0.6667, 0.0695], ["N", 0.8333, 0.1667, 0.0695], ["Ga", 0.0, 0.5, 0.1115], ["Ga", 0.1667, 0.8333, 0.1115], ["Ga", 0.0, 0.0, 0.1115], ["Ga", 0.1667, 0.3333, 0.1115], ["Ga", 0.3333, 0.6667, 0.1115], ["Ga", 0.3333, 0.1667, 0.1115], ["Ga", 0.5, 0.5, 0.1115], ["Ga", 0.6667, 0.8333, 0.1115], ["Ga", 0.5, 0.0, 0.1115], ["Ga", 0.6667, 0.3333, 0.1115], ["Ga", 0.8333, 0.6667, 0.1115], ["Ga", 0.8333, 0.1667, 0.1115], ["N", 0.1667, 0.6667, 0.1253], ["N", 0.3333, 1.0, 0.1253], ["N", 0.1667, 0.1667, 0.1253], ["N", 0.3333, 0.5, 0.1253], ["N", 0.5, 0.8333, 0.1253], ["N", 0.5, 0.3333, 0.1253], ["N", 0.6667, 0.6667, 0.1253], ["N", 0.8333, 1.0, 0.1253], ["N", 0.6667, 0.1667, 0.1253], ["N", 0.8333, 0.5, 0.1253], ["N", 0.0, 0.8333, 0.1253], ["N", 1.0, 0.3333, 0.1253], ["Ga", 0.1667, 0.6667, 0.1673], ["Ga", 0.3333, 1.0, 0.1673], ["Ga", 0.1667, 0.1667, 0.1673], ["Ga", 0.3333, 0.5, 0.1673], ["Ga", 0.5, 0.8333, 0.1673], ["Ga", 0.5, 0.3333, 0.1673], ["Ga", 0.6667, 0.6667, 0.1673], ["Ga", 0.8333, 1.0, 0.1673], ["Ga", 0.6667, 0.1667, 0.1673], ["Ga", 0.8333, 0.5, 0.1673], ["Ga", 0.0, 0.8333, 0.1673], ["Ga", 1.0, 0.3333, 0.1673], ["N", 0.0, 0.5, 0.1811], ["N", 0.1667, 0.8333, 0.1811], ["N", 0.0, 0.0, 0.1811], ["N", 0.1667, 0.3333, 0.1811], ["N", 0.3333, 0.6667, 0.1811], ["N", 0.3333, 0.1667, 0.1811], ["N", 0.5, 0.5, 0.1811], ["N", 0.6667, 0.8333, 0.1811], ["N", 0.5, 0.0, 0.1811], ["N", 0.6667, 0.3333, 0.1811], ["N", 0.8333, 0.6667, 0.1811], ["N", 0.8333, 0.1667, 0.1811], ["Ga", 0.0, 0.5, 0.2231], ["Ga", 0.1667, 0.8333, 0.2231], ["Ga", 0.0, 0.0, 0.2231], ["Ga", 0.1667, 0.3333, 0.2231], ["Ga", 0.3333, 0.6667, 0.2231], ["Ga", 0.3333, 0.1667, 0.2231], ["Ga", 0.5, 0.5, 0.2231], ["Ga", 0.6667, 0.8333, 0.2231], ["Ga", 0.5, 0.0, 0.2231], ["Ga", 0.6667, 0.3333, 0.2231], ["Ga", 0.8333, 0.6667, 0.2231], ["Ga", 0.8333, 0.1667, 0.2231], ["N", 0.1667, 0.6667, 0.2368], ["N", 0.3333, 1.0, 0.2368], ["N", 0.1667, 0.1667, 0.2368], ["N", 0.3333, 0.5, 0.2368], ["N", 0.5, 0.8333, 0.2368], ["N", 0.5, 0.3333, 0.2368], ["N", 0.6667, 0.6667, 0.2368], ["N", 0.8333, 1.0, 0.2368], ["N", 0.6667, 0.1667, 0.2368], ["N", 0.8333, 0.5, 0.2368], ["N", 0.0, 0.8333, 0.2368], ["N", 1.0, 0.3333, 0.2368], ["H", 0.3333, 1.0, 0.2587], ["H", 0.1667, 0.1667, 0.2587], ["H", 0.3333, 0.5, 0.2587], ["H", 0.5, 0.8333, 0.2587], ["H", 0.6667, 0.6667, 0.2587], ["H", 0.6667, 0.1667, 0.2587], ["H", 0.8333, 0.5, 0.2587], ["H", 0.0, 0.8333, 0.2587], ["H", 1.0, 0.3333, 0.2587], ["O", 0.8365, 0.8372, 0.9176], ["O", 0.9807, 0.1483, 0.9117], ["O", 0.3068, 0.6632, 0.6439], ["Sc", 0.2597, 0.29, 0.7272], ["Nb", 0.3266, 0.8652, 0.868], ["Sc", 0.6622, 0.6576, 0.9347], ["O", 0.8327, 0.2493, 0.7511], ["O", 0.2797, 0.4149, 0.6911], ["Sc", 0.496, 0.5804, 0.7712], ["O", 0.1877, 0.895, 0.6993], ["O", 0.1457, 0.9844, 0.9173], ["O", 0.0659, 0.2126, 0.741], ["Nb", 0.4923, 0.7674, 0.8289], ["Nb", 0.7002, 0.7925, 0.724], ["O", 0.0531, 0.8711, 0.8059], ["O", 0.6828, 0.6192, 0.6994], ["O", 0.4337, 0.2817, 0.6901], ["Sc", 0.5945, 0.4168, 0.7163], ["O", 0.3854, 0.7186, 0.8695], ["O", 0.498, 0.4893, 0.8677], ["O", 0.1458, 0.836, 0.8609], ["O", 0.808, 0.7032, 0.8136], ["O", 0.4562, 0.4175, 0.7436], ["O", 0.6009, 0.287, 0.7466], ["Sc", 0.3269, 0.4854, 0.942], ["O", 0.6934, 0.3762, 0.8532], ["O", 0.2084, 0.484, 0.9068], ["Nb", 0.8186, 0.008, 0.9331], ["Nb", 0.6715, 0.1727, 0.7304], ["Nb", 0.8895, 0.8306, 0.7828], ["O", 0.549, 0.5496, 0.6418], ["O", 0.2876, 0.4579, 0.7788], ["O", 0.8144, 0.9747, 0.7397], ["Sc", 0.8123, 0.4943, 0.8887], ["O", 0.3257, 0.1607, 0.9604], ["O", 0.815, 0.1228, 0.9613], ["Sc", 0.0032, 0.298, 0.882], ["Sc", 0.8448, 0.3064, 0.6671], ["Nb", 0.1765, 0.4864, 0.6712], ["O", 0.5203, 0.1556, 0.8037], ["O", 0.3152, 0.8312, 0.9098], ["O", 0.4699, 0.1629, 0.9148], ["Sc", 0.4828, 0.8198, 0.9338], ["O", 0.4875, 0.0426, 0.6924], ["Nb", 0.5061, 0.3193, 0.9338], ["O", 0.7587, 0.1162, 0.6967], ["O", 0.829, 0.181, 0.857], ["O", 0.3396, 0.3306, 0.9179], ["O", 0.6563, 0.8032, 0.8467], ["O", 0.0027, 0.4677, 0.6445], ["O", 0.3625, 0.1704, 0.6409], ["O", 0.8353, 0.6927, 0.9614], ["O", 0.6599, 0.2978, 0.6416], ["Sc", 0.2877, 0.8175, 0.6699], ["O", 0.6577, 0.4825, 0.915], ["O", 0.9534, 0.9593, 0.8541], ["O", 0.6638, 0.9644, 0.9121], ["Sc", 0.0378, 0.9061, 0.6696], ["O", 0.0124, 0.5007, 0.9598], ["O", 0.9898, 0.9985, 0.9598], ["O", 0.4847, 0.9904, 0.6423], ["O", 0.0124, 0.3221, 0.6872], ["Sc", 0.461, 0.2757, 0.7813], ["Sc", 0.4691, 0.9644, 0.7889], ["O", 0.7371, 0.6998, 0.7576], ["Nb", 0.9769, 0.8166, 0.8439], ["Sc", 0.9461, 0.1083, 0.706], ["Sc", 0.0979, 0.5788, 0.925], ["Nb", 0.6816, 0.7039, 0.6621], ["O", 0.1882, 0.3671, 0.858], ["O", 0.5676, 0.0143, 0.7506], ["O", 0.525, 0.7102, 0.7368], ["O", 0.5068, 0.4981, 0.9611], ["O", 0.686, 0.31, 0.6945], ["Sc", 0.6508, 0.5242, 0.8378], ["Sc", 0.9259, 0.1569, 0.7708], ["O", 0.6275, 0.9973, 0.8204], ["O", 0.1964, 0.3619, 0.6391], ["O", 0.2878, 0.888, 0.7626], ["O", 0.6214, 0.3156, 0.9625], ["Nb", 0.5087, 0.1864, 0.6678], ["O", 0.8649, 0.8913, 0.6895], ["O", 0.8386, 0.651, 0.8632], ["O", 0.506, 0.7574, 0.7901], ["O", 0.0672, 0.0498, 0.6412], ["O", 0.9815, 0.6756, 0.9133], ["O", 0.3763, 0.561, 0.8309], ["O", 0.6771, 0.8474, 0.6377], ["O", 0.0333, 0.261, 0.8057], ["Sc", 0.3241, 0.9922, 0.9375], ["O", 0.483, 0.6378, 0.9138], ["O", 0.329, 0.6575, 0.9592], ["O", 0.0176, 0.875, 0.75], ["O", 0.1431, 0.8374, 0.9612], ["O", 0.8004, 0.1435, 0.6413], ["Nb", 0.992, 0.8228, 0.9348], ["O", 0.296, 0.1405, 0.7479], ["Sc", 0.2431, 0.2395, 0.6626], ["Sc", 0.803, 0.0059, 0.8382], ["Nb", 0.2044, 0.9507, 0.7388], ["O", 0.9515, 0.4344, 0.8957], ["O", 0.1968, 0.6356, 0.6923], ["Nb", 0.3602, 0.5275, 0.8761], ["O", 0.2887, 0.2393, 0.8077], ["O", 0.3582, 0.8381, 0.8264], ["O", 0.849, 0.7265, 0.6435], ["O", 0.6552, 0.8241, 0.9588], ["O", 0.1726, 0.3175, 0.962], ["O", 0.5561, 0.4671, 0.7994], ["O", 0.1346, 0.1207, 0.6954], ["Nb", 0.2254, 0.3598, 0.813], ["Sc", 0.6446, 0.9784, 0.6647], ["O", 0.4685, 0.0413, 0.8658], ["Sc", 0.1586, 0.1667, 0.9351], ["Sc", 0.6375, 0.1761, 0.8415], ["O", 0.1564, 0.8348, 0.6437], ["O", 0.4617, 0.9585, 0.96], ["O", 0.8645, 0.9758, 0.7961], ["O", 0.6037, 0.8002, 0.687]]}, "definitions": "The barrier for holes is the channel's valence edge less the insulator's, and that for electrons is the insulator's conduction edge less the channel's. By our own rule, the glass's valence edge passes over one filled level for every 20 anions, which in oxides usually puts it 0.2 to 0.7 eV under the highest, and with nitrogen can put it further. Its conduction edge passes over up to as many empty levels that are spread over fewer than ten atoms.", "notes_on_the_results": {"known_limit": "Against 12 measured cases on GaN and SiC, ten of this method's conduction edges were within about 0.8 eV, as often high as low. MgO's was about 3 eV too low, and that of an oxide of Al and Ti 1.5 eV too high. So a change in the barrier for electrons between insulators was no better than predicting none. "}, "run_times": ["r²SCAN and HSE06 on the channel's crystal (4 atoms): 11 s on 16 vCPUs (Intel Xeon).", "melt, quench and vibrations of the glass with PET-MAD, 6 runs (104 atoms): 2,080 to 2,595 s each on 4 vCPUs (AMD EPYC).", "r²SCAN relaxation of the glass in the DFT code, 6 runs (104 atoms): 195 to 730 s each on 16 vCPUs (AMD EPYC, Intel Xeon).", "levels of the glass in the DFT code, once with HSE06 and twice with dielectric-dependent PBE0, 6 runs (104 atoms): 246 to 1,120 s each on 16 vCPUs (AMD EPYC, Intel Xeon).", "melt and quench of the insulator on the channel with PET-MAD, 10 runs (287 atoms): 770 to 1,794 s each on 16 vCPUs (AMD EPYC, Intel Xeon).", "r²SCAN relaxation of the stack in the DFT code, 10 runs (377 atoms): 385 to 1,036 s each on 16 vCPUs (AMD EPYC, Intel Xeon)."]}